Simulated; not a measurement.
{"series": "Al(C2H5)2Cl*, on the clean faces of conductors", "what_changes": "the face", "about": "These values are gathered from the members' own records, and the series may have further members that aren't given here. A pair of members is compared in the methods that have both. The methods disagree on it if two put it in opposite orders, each by more than any stated margin, and it's otherwise too close to tell if one is within that margin. Signs are counted likewise. A percentage is null where the mean size is within the margin. Agreement between methods doesn't show that they're right.", "quantities": [{"quantity": "the energy of Al(C2H5)2Cl(g) → Al(C2H5)2Cl*, in eV", "methods_and_checks": ["Plane-wave PAW DFT. rev-vdW-DF2 made the structures and vibrations, from starts that learned potentials proposed, and r²SCAN+rVV10, optB88-vdW and RPBE are single points on those structures. optB88-vdW is close kin to rev-vdW-DF2, so their agreement shows little, and RPBE has no dispersion, so it binds large fragments too weakly. A star marks what is adsorbed. Each fragment is alone in its cell on a clean face, where a film that grows is crowded and rough. Energies are electronic, with no zero-point energy unless they say so. Against 9 binding energies of H, O and small molecules on Ru, Rh and Ir, derived from measurements, the mean absolute error was 0.33 eV (29% of the mean size) in rev-vdW-DF2, 0.49 (43%) in r²SCAN+rVV10, 0.33 (29%) in optB88-vdW and 0.29 (25%) in RPBE. In rev-vdW-DF2, all of them were too strong. RPBE's error is mostly that of NH₃ and two alkanes, which it binds too weakly or not at all. In rev-vdW-DF2, 7 differences between them of over 0.2 eV (0.61 on average) were 25% off, and 100% had the right sign. So rev-vdW-DF2 missed our pass mark (0.2 eV and 25%, with differences under 50% off and 85% right in sign). Trends between faces are barely tested. No measured case had a halogen, a precursor or a large ligand, or was on Mo or a compound. In all 26 whole reactions that were checked against tabulated enthalpies (of metal halides, carbonyls and RuO₄), all four methods put the way from the gaseous precursor to the film too far uphill, by a mean 1.6 to 1.9 eV a molecule (47% to 57% of the mean size). Their spread doesn't show this error, and how it's shared among the steps is unknown."], "members": [{"member": "Al₃Sc(111)", "rev-vdW-DF2": -1.69, "r²SCAN+rVV10": -1.74, "optB88-vdW": -1.77, "RPBE": -0.51}, {"member": "Al₃Ta(110)", "note": "In DFT 2 of its 5 starts didn't stay whole, and the lowest of those became Al(C2H5)Cl* + C2H5*, so this minimum may be a high and short-lived one, whose energy is no guide to how strongly the face binds it.", "rev-vdW-DF2": -1.7, "r²SCAN+rVV10": -1.86, "optB88-vdW": -1.69, "RPBE": -0.52}, {"member": "Al₃Ti(110)", "note": "In DFT 4 of its 5 starts didn't stay whole, and the lowest of those became Al(C2H5)Cl* + C2H5*, so this minimum may be a high and short-lived one, whose energy is no guide to how strongly the face binds it.", "rev-vdW-DF2": -1.27, "r²SCAN+rVV10": -1.33, "optB88-vdW": -1.29, "RPBE": -0.24}, {"member": "CoAl(110)", "rev-vdW-DF2": -1.76, "r²SCAN+rVV10": -1.98, "optB88-vdW": -1.76, "RPBE": -0.4}, {"member": "D0₂₃-ZrAl₃(110)", "note": "In DFT 3 of its 5 starts didn't stay whole, and the lowest of those became Al(C2H5)Cl* + C2H5*, so this minimum may be a high and short-lived one, whose energy is no guide to how strongly the face binds it.", "rev-vdW-DF2": -1.64, "r²SCAN+rVV10": -1.77, "optB88-vdW": -1.62, "RPBE": -0.49}, {"member": "IrAl(110)", "rev-vdW-DF2": -2.12, "r²SCAN+rVV10": -2.41, "optB88-vdW": -2.08, "RPBE": -0.77}, {"member": "NiAl(100)", "note": "In DFT 3 of its 6 starts didn't stay whole, and the lowest of those became Al(C2H5)Cl* + C2H5*, so this minimum may be a high and short-lived one, whose energy is no guide to how strongly the face binds it.", "rev-vdW-DF2": -2.09, "r²SCAN+rVV10": -2.27, "optB88-vdW": -2.15, "RPBE": -0.97}, {"member": "NiAl(110)", "rev-vdW-DF2": -1.34, "r²SCAN+rVV10": -1.47, "optB88-vdW": -1.41, "RPBE": -0.23}, {"member": "Ni₂Al₃(10-11)", "rev-vdW-DF2": -1.84, "r²SCAN+rVV10": -1.91, "optB88-vdW": -1.96, "RPBE": -0.88}, {"member": "RhAl(110)", "rev-vdW-DF2": -1.8, "r²SCAN+rVV10": -2.06, "optB88-vdW": -1.77, "RPBE": -0.45}, {"member": "RuAl(100)", "rev-vdW-DF2": -1.95, "r²SCAN+rVV10": -2.12, "optB88-vdW": -1.99, "RPBE": -0.76}, {"member": "RuAl(110)", "note": "In DFT 1 of its 5 starts didn't stay whole, and the lowest of those became Al(C2H5)2* + Cl*, so this minimum may be a high and short-lived one, whose energy is no guide to how strongly the face binds it.", "rev-vdW-DF2": -2.35, "r²SCAN+rVV10": -2.72, "optB88-vdW": -2.29, "RPBE": -0.75}, {"member": "γ-TiAl(110)", "note": "In DFT 2 of its 5 starts didn't stay whole, and the lowest of those became Al(C2H5)Cl* + C2H5*, so this minimum may be a high and short-lived one, whose energy is no guide to how strongly the face binds it.", "rev-vdW-DF2": -1.5, "r²SCAN+rVV10": -1.67, "optB88-vdW": -1.49, "RPBE": -0.45}, {"member": "η₂-CuAl(001)", "rev-vdW-DF2": -1.79, "r²SCAN+rVV10": -2.02, "optB88-vdW": -1.86, "RPBE": -0.71}, {"member": "θ-CuAl₂(001)", "rev-vdW-DF2": -1.5, "r²SCAN+rVV10": -1.59, "optB88-vdW": -1.58, "RPBE": -0.5}, {"member": "θ-CuAl₂(101)", "rev-vdW-DF2": -1.45, "r²SCAN+rVV10": -1.68, "optB88-vdW": -1.53, "RPBE": -0.39}], "agreement": {"margin": 0.05, "all methods but RPBE": {"on_each_member's_sign": {"agree": 16, "disagree": 0}, "on_each_pair's_order": {"agree": 103, "disagree": 6, "too_close_to_tell": 11}}, "all methods": {"on_each_member's_sign": {"agree": 16, "disagree": 0}, "on_each_pair's_order": {"agree": 81, "disagree": 17, "too_close_to_tell": 22}}, "r²SCAN+rVV10 against rev-vdW-DF2": {"on_each_member's_sign": {"agree": 16, "disagree": 0}, "on_each_pair's_order": {"agree": 107, "disagree": 1, "too_close_to_tell": 12}, "mean_difference": -0.176, "mean_absolute_difference_as_percent_of_the_mean_size": 10.1, "mean_absolute_difference_in_changes_between_members_as_percent_of_their_mean_size": 30.1}, "optB88-vdW against rev-vdW-DF2": {"on_each_member's_sign": {"agree": 16, "disagree": 0}, "on_each_pair's_order": {"agree": 105, "disagree": 0, "too_close_to_tell": 15}, "mean_difference": -0.0281, "mean_absolute_difference_as_percent_of_the_mean_size": 2.8, "mean_absolute_difference_in_changes_between_members_as_percent_of_their_mean_size": 18.4}, "RPBE against rev-vdW-DF2": {"on_each_member's_sign": {"agree": 16, "disagree": 0}, "on_each_pair's_order": {"agree": 83, "disagree": 10, "too_close_to_tell": 27}, "mean_difference": 1.17, "mean_absolute_difference_as_percent_of_the_mean_size": 67.5, "mean_absolute_difference_in_changes_between_members_as_percent_of_their_mean_size": 54.1}}}]}